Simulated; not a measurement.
{"formula": "Li3Ca2RuO6", "space_group": "C2/m", "property": "Bader charges", "method": {"name": "r²SCAN, with Bader's analysis of the density", "program": "our DFT code", "known_error": "In our tests on over 100 crystals, our DFT code's and VASP's mean charges of an element differed by 0.01 e in the median, and by about 0.3 e at most, in perchlorates, where our DFT code's match a calculation with all the electrons."}, "notes": ["A Bader charge is not an oxidation state: in a salt it's usually smaller, and in an alloy it also counts how the atoms share the space.", "Our own script averages the atoms' charges, and gives any maximum of the density on a bond between two like atoms of a non-metal or metalloid to those atoms.", "The remaining notes are on the crystal's structure and ground state.", "r²SCAN can choose the wrong magnetic order, or give one to a crystal that really has none."], "caution": "The crystal's structure or ground state is in some doubt; see the notes after the results.", "values": {"mean_charges_e": {"Li": 0.9, "Ca": 1.54, "Ru": 2.03, "O": -1.3}, "mean_basin_volumes_Å3": {"Li": 3.3, "Ca": 11.3, "Ru": 9.9, "O": 15.2}}, "structure": {"cell": {"a": 5.482, "b": 9.935, "c": 5.162, "beta": 108.27}, "sites": [["Li", "2a", 0, 0, 0], ["Li", "4g", 0, 0.3759, 0], ["Ca", "4h", 0, 0.1699, 0.5], ["Ru", "2d", 0, 0.5, 0.5], ["O", "4i", 0.2713, 0, 0.7317], ["O", "8j", 0.2115, 0.3593, 0.738]], "relaxed_in": "r²SCAN", "starting_structure": "a calculated one from the Alexandria database"}, "ground_state": {"method": "r²SCAN", "program": "our DFT code", "energy_above_hull_meV_per_atom": 35, "magnetic_order": "antiferromagnetic"}, "notes_on_the_results": {"notes": ["The remaining notes are on the crystal's structure and ground state.", "Without a U, the gap in r²SCAN of a compound with moments on an open d shell can be several times too narrow.", "The ground state leaves out spin–orbit coupling, which is strong on Ru, and can change or remove the moments, and with them the order and any gap."]}, "run_times": {"this_property": ["Our DFT code, r²SCAN single point with Bader charges (24 atoms, 144 k-points, spin-polarised): 52 s on 16 vCPUs (Intel Xeon)."]}}